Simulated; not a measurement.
{"formula": "CaGa2MoO6", "space_group": "C2/c", "property": "a calculation that gave no result", "of": {"calculation": "magnetocrystalline anisotropy", "settings": {"functional": "r2SCAN", "self-consistent": false}}, "method": {"name": "magnetocrystalline anisotropy, for the crystal as relaxed in r²SCAN+U (U = 2.7 eV on Mo)", "program": "dft"}, "notes": ["The remaining notes are on the crystal's structure and ground state.", "The gap in r²SCAN+U may be too narrow, but a U on Mo or W can also open a gap in a crystal that is really a metal.", "r²SCAN+U can choose the wrong magnetic order, or give one to a crystal that really has none."], "structure": {"cell": {"a": 9.644, "b": 9.565, "c": 5.421, "beta": 98.72}, "sites": [["Ca", "4e", 0, 0.0893, 0.25], ["Ga", "8f", 0.187, 0.4089, 0.2988], ["Mo", "4e", 0, 0.7227, 0.25], ["O", "8f", 0.1054, 0.2729, 0.0902], ["O", "8f", 0.1214, 0.1125, 0.646], ["O", "8f", 0.139, 0.4242, 0.6224]], "relaxed_in": "r²SCAN+U (U = 2.7 eV on Mo)", "starting_structure": "a calculated one from the Alexandria database"}, "ground_state": {"method": "r²SCAN+U", "program": "dft", "energy_above_hull_meV_per_atom": 57, "magnetic_order": "antiferromagnetic"}, "notes_on_the_results": {"notes": ["The anisotropy is not settled, since second variation couldn't be solved, and self-consistent runs alone aren't made for an order of so low a symmetry. The finest k-mesh has 75 points, with a smearing of 0.05 eV."]}, "run_times": {"this_calculation": ["r²SCAN single point with force-theorem magnetic anisotropy, stopped by an error (20 atoms, 48 k-points, spin-polarised): 48 s on 16 vCPUs (AMD EPYC).", "r²SCAN single point (20 atoms, 48 k-points, spin-polarised): 99 s on 4 vCPUs (AMD EPYC).", "r²SCAN single point (20 atoms, 75 k-points, spin-polarised): 33 s on 16 vCPUs (AMD EPYC).", "pymatgen, Ewald sums of magnetic dipoles: 2 s on 4 vCPUs (Intel Xeon).", "Together these used 28 vCPU-minutes."]}}